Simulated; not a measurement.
{"material": "amorphous Si₅₃B₄₇ oxynitride with 46% N", "nominal_atomic_percent": {"B": 19.3, "N": 27.11, "O": 31.82, "Si": 21.77}, "how_its_cells_were_made": "The learned potential PET-MAD-S 1.6 cooled 6 melts of about 101 atoms (starting temperature 3700 to 4500 K) at 100 to 120 K/ps, with its pressure corrected to DFT's, to 45% of their starting temperature, and then to 300 K in a few ps. VASP, in r²SCAN+rVV10 without spin, then relaxed each glass's atoms and volume at 0 K. Springs kept the hot anions from pairing. So fast a quench leaves more disorder than a real glass has, and the composition may really crystallise or unmix.", "caution": "Some of these results are doubtful; see the notes after them.", "cells": 6, "density": {"method": "The volume that VASP's r²SCAN+rVV10 gave after the learned potential's quench.", "known_error": "It was 4% from the measured density (root mean square) in 45 oxide glasses and dense films.", "g_per_cm3": 2.32}, "thermal_conductivity": {"method": "Calculated by the harmonic theory of Allen and Feldman, in r²SCAN+rVV10 without spin, by our plane-wave PAW DFT code. That relaxed each cell's atoms again at its volume, to 0.003 eV/Å, and found its force constants by perturbation theory, at 500 eV and Γ. They were interpolated to 4×4×4 wavevectors, with the long-ranged forces of the Born charges. A mode's diffusivity sums its couplings to the others by the heat flux, and we gave that sum's delta function a Gaussian's standard deviation of 1.9 to 2 meV, which is four spacings of the lower half of the modes. The modes have Bose–Einstein statistics, and the structure is frozen at every temperature. Anharmonicity, the long free paths of sound waves, any electrons' heat and a film's interfaces are left out.", "known_error": "It usually reads low, and it failed its check on films. For about 55 bulk oxide glasses at room temperature, it gave a median 0.8 of the measured value, and 0.65 to 1.1 for eight in ten. About a quarter of those were measured as diffusivities, which we multiplied by our own heat capacities. For 19 oxide and nitride films the median was 0.8 too, but that range was 0.5 to 1.6, and it predicted the changes between one laboratory's films no better than assuming none. In–Zn and In–Ga–Zn oxides read 0.45 to 0.75, and no oxide of Hf or Zr could be checked. Other temperatures are nearly unchecked, and the cold values can be much lower still, as Si₃N₄'s was at 100 K.", "numerical_tests": "In tests on three to fourteen oxide cells each, other k-points, a higher cutoff or HSE06 moved the value at 300 K by under 2%. Twice the atoms moved Al₂O₃'s by 2%, and SiO₂'s by −1 ± 8%. VASP's force constants, with our own sum, agreed within 3% in two cells.", "at_300_k_w_per_m_k": 0.923, "its_standard_error_over_the_cells": 0.02, "by_cell_at_300_k_w_per_m_k": {"1": 1.0, "2": 0.93, "3": 0.865, "4": 0.928, "5": 0.887, "6": 0.926}, "thermal_diffusivity_at_300_k_mm2_per_s": 0.517, "by_temperature_w_per_m_k": {"100 K": 0.383, "150 K": 0.574, "200 K": 0.72, "250 K": 0.834, "300 K": 0.923, "400 K": 1.05, "500 K": 1.14, "600 K": 1.19}}, "minimum_thermal_conductivity": {"method": "Cahill and Pohl's formula, for comparison, with the speeds of sound from Voigt's averages of VASP's r²SCAN+rVV10 elastic constants. For those a learned potential proposed how the ions follow a strain.", "known_error": "For about 75 oxides and nitrides, the value at 300 K was a median 1.0 times the measured one, and 0.7 to 1.6 for eight in ten. Such cells' Young's moduli average about a fifth under the measured ones, so the speeds are probably a tenth low.", "longitudinal_and_transverse_speeds_km_per_s": [7.17, 4.16], "at_300_k_w_per_m_k": 1.3, "at_high_temperature_w_per_m_k": 1.6}, "thermodynamics": {"method": "Our harmonic sums over the same r²SCAN+rVV10 modes of our DFT code, at constant volume.", "known_error": "They weren't checked against measurements. They leave out anharmonicity, expansion, the glass transition and the configurational entropy.", "heat_capacity_j_per_g_k": {"100 K": 0.232, "150 K": 0.388, "200 K": 0.531, "250 K": 0.658, "300 K": 0.769, "400 K": 0.946, "500 K": 1.07, "600 K": 1.16}, "vibrational_entropy_at_300_k_j_per_k_and_mole_of_atoms": 11.2, "zero_point_energy_mev_per_atom": 121.0}, "vibrations": {"method": "Our sums over the same harmonic r²SCAN+rVV10 modes and Allen–Feldman diffusivities of our DFT code, with the cells pooled. A participation ratio is 1 where all atoms share a mode's energy equally.", "known_error": "They weren't checked against measurements. In four cells of various glasses, VASP's wavenumbers agreed within about 5 cm⁻¹ (root mean square). So small a cell describes the lowest band poorly, and overstates a localised mode's participation ratio.", "columns": ["per cent of the modes", "their mean diffusivity in mm²/s", "per cent of the conductivity at 300 K", "their mean participation ratio at Γ", "per cent of the infrared intensity at Γ, by the Born charges of every cell"], "by_wavenumber_per_cm": {"0 to 100": [3.3, 0.996, 11.8, 0.34, 0.0], "100 to 200": [9.3, 0.716, 23.3, 0.4, 0.2], "200 to 300": [10.1, 0.622, 20.5, 0.43, 0.6], "300 to 400": [10.7, 0.543, 17.0, 0.44, 1.9], "400 to 500": [9.7, 0.416, 10.2, 0.43, 4.3], "500 to 600": [7.6, 0.333, 5.4, 0.39, 3.0], "600 to 700": [8.3, 0.315, 4.5, 0.31, 3.9], "700 to 800": [7.3, 0.309, 3.1, 0.34, 5.4], "800 to 900": [6.3, 0.237, 1.6, 0.29, 9.8], "900 to 1000": [5.5, 0.172, 0.8, 0.19, 11.8], "1000 to 1100": [6.4, 0.199, 0.8, 0.19, 15.2], "1100 to 1200": [4.8, 0.201, 0.4, 0.17, 10.6], "1200 to 1300": [3.9, 0.211, 0.3, 0.13, 13.2], "1300 to 1400": [3.4, 0.291, 0.2, 0.13, 10.0], "1400 to 1500": [2.3, 0.209, 0.1, 0.09, 6.0], "1500 to 1600": [0.5, 0.098, 0.0, 0.04, 0.8], "1600 to 1700": [0.1, 0.026, 0.0, 0.02, 0.5], "1800 to 1900": [0.1, 0.053, 0.0, 0.03, 0.7], "1900 to 2000": [0.2, 0.054, 0.0, 0.03, 1.1], "2000 to 2100": [0.2, 0.041, 0.0, 0.02, 1.0]}}, "dielectric_response": {"method": "Perturbation theory in r²SCAN+rVV10 by our DFT code, on a shifted 2×2×2 mesh, with the ions' part from the harmonic modes at Γ. One soft mode can dominate that part in a cell, so these are medians over every cell.", "known_error": "These weren't themselves checked against measurements. In 356 oxide cells both constants were a median 2% above those of a method in VASP, whose static constant erred by about 25% against measured oxides. That one was 1.6 to 1.8 times too high for five of nine films with much La or Zr, and only 0.4 to 0.6 of the four highest measured constants, those of Nb₂O₅, SrTa₂O₆, LaLuO₃ and a bismuth borate.", "electronic_dielectric_constant": 2.82, "static_dielectric_constant": 5.04, "mean_born_charges_e": {"B": 2.11, "N": -2.02, "O": -1.74, "Si": 3.22}}, "notes_on_the_results": {"caution": ["In these cells, as last relaxed in r²SCAN+rVV10 by our DFT code, boron has only two neighbours within 2 Å at 9 of 116 sites. The learned potential's fast quench often leaves such atoms, which a real glass needn't have. In r²SCAN+rVV10, cells with them typically have a harmonic mode at 1,800 to 2,100 cm⁻¹, which cells without them lack."]}, "run_times": ["r²SCAN+rVV10 relaxation, perturbation theory with a field and Allen–Feldman sums in our DFT code, 6 runs (100 to 102 atoms): 331 to 382 s each on 16 vCPUs (AMD EPYC, Intel Xeon)."]}